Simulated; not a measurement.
{"step": "SiH2N(C(CH3)(NCH3))(CH3)* → Me-amd* + SiH2*", "abbreviations": {"Me-amd": "N,N'-dimethylacetamidinate, C4H9N2"}, "face": "Ru(10-15)", "about": "Part of a network of reactions for the thermal atomic layer deposition of Ru on itself. The slab was cut from the crystal at rev-vdW-DF2's lattice (a = 2.711, c = 4.276 Å), and is 7.2 Å thick, with its lowest 50% of atoms held. It has narrow (0001) terraces, between steps of both close-packed sorts. In rev-vdW-DF2's tests of this slab with Cl, CO and an adatom, a finer k-mesh than the energies' moved an energy of adsorption by up to 0.01 eV (0.6%), a wider cell (where the site was the same) by 0.01 eV (0.6%), and more held layers by 0.13 eV (7.0%), where the percentages are of those energies' mean size.", "method": "Plane-wave PAW DFT in our DFT code. rev-vdW-DF2 made the structures and vibrations, from starts that learned potentials proposed, and r²SCAN+rVV10, optB88-vdW and RPBE are single points on those structures. optB88-vdW is close kin to rev-vdW-DF2, so their agreement shows little, and RPBE has no dispersion, so it binds large fragments too weakly. A star marks what is adsorbed. Each fragment is alone in its cell on a clean face, where a film that grows is crowded and rough. Energies are electronic, with no zero-point energy unless they say so. The slab is Ru80, with its lowest 40 atoms held, in a cell of 1.35 nm² by 25 Å, with a dipole correction. Its k-mesh is 2×2 shifted for structures and 3×3 for energies, which are extrapolated from a Gaussian smearing of 0.2 eV. Each energy had a search for lower electronic states. rev-vdW-DF2's also tested for a magnet, and the other methods have spin only where it found one. Wavenumbers are with the slab held still, so by the reduced mass the stretch of a bond to one of its atoms is too low, by up to about half where that atom is much the lighter. Reactants and products are each at their lowest found, and apart, from runs that aren't among those timed here. Atoms count as bonded within 1.22 times the sum of their covalent radii plus 0.1 Å, and hollows of different stacking aren't told apart.", "search": "The learned potential PET-MAD began 18 scans and 40 guesses with the bonds half made, and refined the lowest, which it also tried at 24 other places. Another learned potential climbed from 32 copies of the lowest tops. DFT tried 1 of the lowest paths, and a lower one may exist. Moves between sites and conformers are taken to be faster than the step. One calculator jumped between all these structures, which is the likely cause of any warning on its trajectory's energy.", "known_errors": ["Against 15 barriers of small molecules on Ru, Rh, Ir and NiAl, derived from measurements (three are those of functionals that match molecular beams, one of them RPBE), the mean absolute error was 0.41 eV (46% of the mean size) in rev-vdW-DF2, 0.50 (55%) in r²SCAN+rVV10, 0.35 (39%) in optB88-vdW and 0.16 (18%) in RPBE. On average rev-vdW-DF2 put the 7 from the gas 0.56 eV (77%) too low, the 5 splittings on the surface 0.29 eV (31%) too low and the 3 recombinations 0.28 eV (22%) too high. In rev-vdW-DF2, 29 differences between them of over 0.2 eV (0.87 on average) were 58% off, and 86% had the right sign. So rev-vdW-DF2 missed our pass mark (0.2 eV and 25%, with differences under 50% off and 85% right in sign). RPBE met it. Trends between faces are barely tested. No measured case had a halogen, a precursor or a large ligand, or was on Mo or a silicide.", "A random 162 steps were searched again on PET-MAD alone, about three times as hard and from another seed. In rev-vdW-DF2 its top was over 0.1 eV lower (about 14% of a typical barrier) in 24, and that much higher in 11. Only 10 of the lower ones were converged saddles that lead to the products, and those were at most 0.5 eV lower.", "As a test of the program alone, VASP made r²SCAN+rVV10 single points on the same structures for 1099 steps of smaller fragments without spin. Its barriers differed from our DFT code's by a mean 0.004 eV (0.6% of their mean size), and by at most 0.03."], "outcome": "The top is a saddle that was converged on DFT's forces, with a negative curvature along its mode. DFT relaxations from its two sides gave the structures before and after it. Those could stop at 0.05 eV/Å, so either may be a shelf and no true minimum.", "top_above_the_reactants_eV": {"rev-vdW-DF2": 0.24, "r²SCAN+rVV10": 0.24, "optB88-vdW": 0.18, "RPBE": -0.03, "range": "0.27 eV, 157% of their mean size (0.06 eV without RPBE)"}, "reaction_energy_eV": {"rev-vdW-DF2": -0.25, "r²SCAN+rVV10": -0.27, "optB88-vdW": -0.3, "RPBE": -0.55, "range": "0.30 eV, 88% of their mean size (0.05 eV without RPBE)", "signs": "agree"}, "rates": {"about": "By transition-state theory, at kT/h over the highest in free energy of the top and the two sides, with no tunnelling, diffusion or count of equivalent paths. Where two fragments meet, a constant is per site, and is to be multiplied by both coverages. The adsorbate's atoms vibrate harmonically on a rigid slab, with imaginary modes and those under 50 cm⁻¹ raised to that, which understates the entropy of what is loosely bound.", "°C": [200, 300, 400], "forward": {"rev-vdW-DF2_zero_point_change_to_the_top_eV": -0.06, "rev-vdW-DF2_prefactor_over_the_top_at_300_°C_per_s": "2.8e+13", "log10_rate_constant_per_s": {"rev-vdW-DF2": [11.4, 11.8, 12.1], "r²SCAN+rVV10": [11.5, 11.9, 12.2], "optB88-vdW": [12.1, 12.4, 12.6], "RPBE": [13.0, 13.1, 13.1], "range": [1.6, 1.3, 1.0], "range_without_RPBE": [0.7, 0.6, 0.5]}}, "backward": {"rev-vdW-DF2_zero_point_change_to_the_top_eV": -0.01, "rev-vdW-DF2_prefactor_over_the_top_at_300_°C_per_s": "1.1e+12", "log10_rate_constant_per_s": {"rev-vdW-DF2": [6.9, 7.8, 8.4], "r²SCAN+rVV10": [6.7, 7.6, 8.3], "optB88-vdW": [7.0, 7.9, 8.5], "RPBE": [5.2, 6.4, 7.2], "range": [1.8, 1.5, 1.3], "range_without_RPBE": [0.3, 0.3, 0.2]}}}, "in_rev-vdW-DF2": {"apart": {"SiH2N(C(CH3)(NCH3))(CH3)*": "N to 2 Ru; C to 1 Ru; N to 1 Ru; Si to 5 Ru; H to 1 Ru (×2)", "Me-amd*": "N to 1 Ru (×2)", "SiH2*": "Si to 5 Ru; H to 1 Ru (×2)"}, "along_the_path": {"before": {"eV_against_the_top_on_the_structures_mesh": -0.09, "parting_N11–Si16_Å": 1.95, "bonded": "N to 1 Ru (×2); Si to 5 Ru; H to 1 Ru (×2)"}, "top": {"eV_against_the_top_on_the_structures_mesh": 0.0, "parting_N11–Si16_Å": 2.31, "bonded": "N to 1 Ru (×2); Si to 5 Ru; H to 1 Ru (×2)"}, "after": {"eV_against_the_top_on_the_structures_mesh": -1.04, "parting_N11–Si16_Å": 3.46, "bonded": "N to 1 Ru (×2); Si to 5 Ru; H to 1 Ru; H to 2 Ru"}}, "at_the_top": {"bonds_to_the_slab_Å": {"N5–Ru(s)": [2.09], "N11–Ru(s)": [2.11], "Si16–Ru(s)": [2.38, 2.44, 2.48, 2.54, 2.6], "H17–Ru(s)": [1.92], "H18–Ru(s)": [1.74]}, "own_bonds_Å": {"C1–N5": 1.47, "N5–C6": 1.32, "C6–C7": 1.51, "C6–N11": 1.38, "N11–C12": 1.48, "N11–Si16": 2.31, "Si16–H17": 1.65, "Si16–H18": 1.82}, "bader_charge_e": -0.03, "bader_charges_e": {"C1": 0.31, "N5": -1.1, "C6": 0.98, "C7": 0.01, "N11": -1.12, "C12": 0.3, "Si16": 1.24}, "work_function_eV": {"clean": 4.87, "with_it": 3.97}, "d_band_centre_of_the_bonded_atoms_when_clean_eV": -1.43, "largest_move_of_a_slab_atom_Å": 0.16, "wavenumbers_cm-1": "145i 72 88 96 120 156 182 196 202 225 239 252 306 326 347 379 409 505 528 565 600 623 675 801 946 987 1008 1055 1081 1083 1088 1121 1277 1344 1365 1388 1390 1393 1403 1416 1424 1432 1446 1474 1487 2855 2912 2915 2937 2972 2979 2990 3014 3053", "structure_Å": "C1 0.00 0.00 2.13; H2 0.06 0.07 3.23; H3 0.40 0.94 1.70; H4 -1.06 -0.07 1.81; N5 0.79 -1.13 1.63; C6 0.58 -2.30 2.19; C7 -0.46 -2.48 3.26; H8 -1.41 -2.04 2.92; H9 -0.64 -3.55 3.46; H10 -0.19 -1.99 4.20; N11 1.31 -3.41 1.79; C12 1.98 -4.10 2.92; H13 2.55 -4.95 2.53; H14 2.68 -3.40 3.41; H15 1.26 -4.48 3.67; Si16 0.35 -4.96 0.38; H17 -1.13 -5.20 1.08; H18 1.32 -6.23 1.24; Ru(s) 1.93 -0.76 -0.08; Ru(s) 2.30 -3.38 -0.07; Ru(s) -0.01 -3.59 -1.55; Ru(s) 0.28 -6.43 -1.57; Ru(s) -2.04 -5.26 -0.61; Ru(s) 2.48 -6.16 -0.06"}}, "notes": ["Past the top further bonds part, to give Me-amd* + SiH* + H*, so the path doesn't end at the equation's products, and any backward rate follows only from detailed balance."], "run_times": ["a search for a fragment's poses with the learned potential PET-MAD (98 atoms): 1,216 s on 16 vCPUs (AMD EPYC).", "a search for a step's saddles with the learned potential PET-MAD (98 atoms): 1,625 s on 16 vCPUs (AMD EPYC).", "rev-vdW-DF2 search for a saddle and its ends in our DFT code, with the learned potential PET-MAD choosing the steps (98 atoms): 973 s on 16 vCPUs (Intel Xeon).", "rev-vdW-DF2 relaxation of a slab in our DFT code (80 atoms): 45 s on 16 vCPUs (AMD EPYC).", "rev-vdW-DF2 single point on a slab in our DFT code, with a search for lower electronic states, 3 runs (80 to 98 atoms): 31 to 568 s each on 16 vCPUs (AMD EPYC).", "r²SCAN+rVV10 single point on a slab in our DFT code, with a search for lower electronic states, 2 runs (80 to 98 atoms): 170 to 236 s each on 16 vCPUs (AMD EPYC).", "optB88-vdW single point on a slab in our DFT code, with a search for lower electronic states, 2 runs (80 to 98 atoms): 45 to 139 s each on 16 vCPUs (AMD EPYC, Intel Xeon).", "RPBE single point on a slab in our DFT code, with a search for lower electronic states, 2 runs (80 to 98 atoms): 39 to 53 s each on 16 vCPUs (AMD EPYC).", "searches for saddles and their ends with a learned potential, and not DFT (98 atoms): 48 s on one shared H100.", "rev-vdW-DF2 force constants of an adsorbate by finite differences in our DFT code, 3 runs (98 atoms): 1,000 to 1,875 s each on 16 vCPUs (AMD EPYC, Intel Xeon)."]}